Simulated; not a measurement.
{"formula": "C12H12Cl4CuN2", "space_group": "P-1", "property": "magnetic ground state among collinear orders", "method": {"name": "r²SCAN+rVV10", "program": "dft", "known_error": "On insulators without a U in our tests, it told rightly whether a magnet has a net moment or is an antiferromagnet in 124 of 135, missed measured ordered moments by 0.4 μB on average, and gave an order to 9 of 22 that really have none. Its competing phases and elements may have used any of our builds. Put on one zero, their energies agreed within 0.13 meV per atom in nine of ten, but about one magnetic run in fifty ended in another state."}, "notes": ["The moments are spins alone, and a site's is that within a sphere whose radius is about 0.4 of its atom's shortest bond.", "A label such as Cl1 counts that element's sites, in the structure's order.", "r²SCAN binds monovalent Cu in halides too weakly against divalent Cu and the metal, by 0.3 to 0.5 eV for each Cu atom in our tests against measurement. So it makes the real CuCl, CuBr and CuI unstable, and halides with less Cu too stable.", "Without a U, the gap in r²SCAN+rVV10 of a compound with moments on an open d shell can be several times too narrow."], "caution": "Some of these results are doubtful; see the notes after them.", "structure": {"cell": {"a": 6.703, "b": 7.12, "c": 8.047, "alpha": 70.63, "beta": 73.48, "gamma": 78.43}, "sites": [["N", "2i", 0.2149, 0.5368, 0.7279], ["H", "2i", 0.1251, 0.7196, 0.4947], ["H", "2i", 0.1587, 0.6491, 0.7896], ["H", "2i", 0.2593, 0.4561, 0.3352], ["H", "2i", 0.3136, 0.3517, 0.9547], ["H", "2i", 0.4261, 0.1352, 0.3299], ["H", "2i", 0.4601, 0.0733, 0.8167], ["Cu", "1a", 0, 0, 0], ["C", "2i", 0.1967, 0.5719, 0.5582], ["C", "2i", 0.272, 0.4245, 0.4734], ["C", "2i", 0.3055, 0.3624, 0.8198], ["C", "2i", 0.3679, 0.2391, 0.5633], ["C", "2i", 0.3836, 0.2103, 0.7409], ["C", "2i", 0.4498, 0.0908, 0.4663], ["Cl", "2i", 0.0755, 0.0576, 0.2372], ["Cl", "2i", 0.2404, 0.723, 0.0262]], "relaxed_in": "r²SCAN+rVV10", "starting_structure": "a measured one from the Crystallography Open Database"}, "values": {"magnetic_order": "antiferromagnetic", "kind_of_order_is_decided_in_this_method": true, "net_moment_μB_per_formula_unit": 0.0, "site_moments_μB": {"Cu": [0.56, -0.56], "Cl1": [0.09, -0.09], "Cl2": [0.08, -0.08]}, "list_of_orders": [{"order": "the ground state's order (spins opposed in none of the Cu–Cu pairs at 6.70 Å, all at 7.12 Å and all at 8.05 Å)", "energy_meV_per_magnetic_atom": -2.1}, {"order": "spins opposed in all of the Cu–Cu pairs at 6.70 Å, none at 7.12 Å and all at 8.05 Å", "energy_meV_per_magnetic_atom": -2.0}, {"order": "spins opposed in none of the Cu–Cu pairs at 6.70 Å, all at 7.12 Å and none at 8.05 Å", "energy_meV_per_magnetic_atom": -1.2}, {"order": "spins opposed in all of the Cu–Cu pairs at 6.70 Å, none at 7.12 Å and none at 8.05 Å", "energy_meV_per_magnetic_atom": -1.2}, {"order": "parallel spins", "energy_meV_per_magnetic_atom": 0}]}, "ground_state": {"method": "r²SCAN+rVV10", "program": "dft", "energy_above_hull_meV_per_atom": 183}, "notes_on_the_results": {"notes": ["By their coarse meshes of k-points, the list's energies can be several meV off.", "Spins are parallel out to 6.70 Å, and opposed in all of the Cu–Cu pairs at 7.12 Å and in all at 8.05 Å. The spins form alternating (011) layers, 5.9 Å apart. With its spins parallel, the net moment is 1.00 μB per formula unit, which counts the spin outside the spheres too.", "This is the lowest state found from nine collinear starts. The list's distances and energies, per Cu, are from rougher runs with fewer k-points, on the structure relaxed from parallel spins. With the full k-points, and relaxed only where that promised a gain, this state lies 2.1 meV per Cu below parallel spins. Relaxing this order promised next to no gain, so its structure is the one to which the parallel start relaxed. The list leaves out further states, from −0.9 up."]}}